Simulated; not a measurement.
{"formula": "LiTl2TiCl6", "space_group": "C2/m", "property": "effective masses", "method": {"name": "r²SCAN+U+rVV10 without spin–orbit coupling or phonons, as the bare bands' conductivity masses, averaged over each edge's carriers at 300 K", "program": "The DFT code and BoltzTraP2 26.3.1"}, "notes": ["A carrier's mass is the harmonic mean over directions.", "The distance to the next band is the least at one k-point, among the states within 0.1 eV of the edge.", "The moments are held in their order, which a real crystal may have lost at 300 K. Another order, even of nearly the same energy, can halve or double a heavy mass.", "Values are capped at 50 mₑ. A heavier mass is only rough, and the interpolation's noise can make it far too light.", "These masses can depend strongly on the U, and with the same U two codes differed by a quarter in one of our tests. Real carriers in such a crystal may hop as small polarons, which are left out.", "The remaining notes are on the crystal's structure and ground state.", "In our tests on five chlorides and bromides, the gap in r²SCAN with a U was up to 1.5 eV too narrow.", "r²SCAN+U+rVV10 can choose the wrong magnetic order, or give one to a crystal that really has none.", "A U can give moments to a compound with one d electron that really has none, as it does the metal SrVO₃, and VO₂, whose ions really pair.", "With a U, an order of the d orbitals can distort a crystal far more than it really does."], "caution": "Some of these results are doubtful; see the notes after them.", "values": {"electron_mass_mₑ": 6.9, "electron_masses_by_direction_mₑ": {"along b": 2.8, "at 2° from a": 24, "at 2° from the normal to the ab plane": 27}, "electron_density_of_states_mass_mₑ": 6.2, "effective_density_of_conduction_states_at_300_K_per_cm3": 3.9e+20, "distance_to_the_next_conduction_band_of_its_spin_eV": 0.03, "hole_mass_mₑ": 23, "hole_masses_by_direction_mₑ": {"along b": 12, "at 13° from the normal to the ab plane": 34, "at 13° from a": "over 50"}, "hole_density_of_states_mass_mₑ": 12, "effective_density_of_valence_states_at_300_K_per_cm3": 1.1e+21, "distance_to_the_next_valence_band_of_its_spin_eV": 1.55}, "structure": {"cell": {"a": 11.971, "b": 6.868, "c": 5.923, "beta": 92.09}, "sites": [["Li", "2a", 0, 0, 0], ["Tl", "4i", 0.3332, 0, 0.7258], ["Ti", "2c", 0, 0, 0.5], ["Cl", "4i", 0.1647, 0, 0.2697], ["Cl", "8j", 0.0822, 0.248, 0.743]], "relaxed_in": "r²SCAN+U+rVV10 (U = 1.4 eV on Ti)", "starting_structure": "a calculated one, made by putting other elements into a structure from the Materials Project or the Crystallography Open Database and relaxing it with the learned potential PET-OMat"}, "ground_state": {"method": "r²SCAN+U+rVV10", "program": "dft", "energy_above_hull_meV_per_atom": 0, "magnetic_order": "antiferromagnetic"}, "notes_on_the_results": {"notes": ["Holes: 11.6 mₑ along b, 33.9 at 13° from the normal to the ab plane and 81 at 13° from a, with a harmonic mean of 23.4. Their density-of-states mass, with all bands and valleys, is 12.2 mₑ. At the edge's own wavevector, the next band of its spin lies 1.76 eV lower. Among the states within 0.1 eV of the edge, that vertical distance falls to about 1.55 eV.", "The magnetic cell is twice as large as the crystal's primitive cell. That folds the bands, so the next band can be the same one, brought from another wavevector.", "The remaining notes are on the crystal's structure and ground state.", "The crystal's relaxation began in space group P-3m1 with 10 atoms in the primitive cell, and didn't keep that symmetry."], "on_the_method": {"known_error": "We have no test on magnets or on bands as narrow as its electrons' and holes', whose masses depend strongly on the functional and the U, and whose real carriers often hop as small polarons."}}, "run_times": {"this_property": ["r²SCAN+U+rVV10 single point with band energies, 4 runs (20 atoms, 96 k-points, spin-polarised): from 18 s (bands at 35 k-points) to 96 s (bands at 320 k-points) on 16 vCPUs, summing to 3.5 min.", "BoltzTraP2, band interpolation and Boltzmann transport (20 atoms, 6 bands, 113 irreducible k-points): 3 s on 4 vCPUs (AMD EPYC).", "Together these used 57 vCPU-minutes."]}}